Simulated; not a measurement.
{"formula": "Pr5Rh4Sn10", "space_group": "P4/mbm", "property": "orbital make-up of the electronic states", "method": {"name": "r²SCAN, with Löwdin's projections of the states", "program": "our DFT code", "known_error": "In our tests on 61 crystals, our DFT code and VASP agreed within 0.05 eV on a centre and 1 point on a share nine times in ten, but another choice of orbitals often changes a share by 10 to 60% of itself, and typically moves a centre by 0.1 eV, or by 0.3 for an early metal's d and 0.7 for a metal's p."}, "notes": ["Our DFT code projects the states on free atoms' orbitals, made orthogonal by Löwdin's method, and our own script averages over energy, so counts and shares are approximate.", "A shell's centre is the mean energy of the middle 80% of its filled states, over all its element's atoms, and its marks are the means around their 10% and 90% points. Its count includes its share of the bonds, so a formally empty shell has one too.", "Energies are from the Fermi level, and states are counted down to −12 eV, or −17 for Pr 5d, Sn 5s and Sn 5p. A shell may have gaps between its marks, so its centre is a mean and needn't be a level. Weight in a distant band can pull a mark far out, and the centre too.", "Densities of states are of both spins, and are converged to about 5%, except beside narrow peaks and in dips. Those at the Fermi level are averaged over about 0.1 eV, so beside a steep edge they take in its tail.", "The rest of the states lies in shells that aren't named, such as most elements' outer s, or in no orbital, as between the atoms. Most metals' empty p shells aren't projected on, so their neighbours' counts and shares take in part of that weight.", "The d shell of Pr is wide enough to take in part of the neighbours' states, so its weight in the filled states and at the Fermi level can be too high.", "These states are calculated without spin–orbit coupling, which would split Sn 5p.", "The remaining notes are on the crystal's structure and ground state.", "Pr is calculated as trivalent, with its 4f electrons held in the core, so their moment and levels are left out. Its PAW file is pslibrary's, regenerated with an added f projector that was set by agreement with VASP.", "The ground state's values with spin–orbit coupling are our DFT code's without it, plus the changes that VASP finds in r²SCAN, since our DFT code can't add it with our PAW files that hold 4f electrons in the core."], "structure": {"cell": {"a": 14.153, "c": 4.649}, "sites": [["Pr", "2a", 0, 0, 0], ["Pr", "4h", 0.1098, 0.6098, 0.5], ["Pr", "4h", 0.322, 0.822, 0.5], ["Rh", "8i", 0.0282, 0.2447, 0], ["Sn", "4g", 0.4295, 0.9295, 0], ["Sn", "8i", 0.1535, 0.8012, 0], ["Sn", "8j", 0.0018, 0.1648, 0.5]], "relaxed_in": "r²SCAN", "starting_structure": "a calculated one from the Materials Project"}, "values": {"filled_shells": {"Pr 5d": {"electrons_per_atom": 2.2, "centre_eV": -2.14, "lower_mark_eV": -6.8, "upper_mark_eV": -0.3}, "Rh 4d": {"electrons_per_atom": 8.5, "centre_eV": -2.44, "lower_mark_eV": -4.0, "upper_mark_eV": -1.0}, "Sn 5s": {"electrons_per_atom": 1.4, "centre_eV": -7.49, "lower_mark_eV": -9.3, "upper_mark_eV": -3.5}, "Sn 5p": {"electrons_per_atom": 2.6, "centre_eV": -2.65, "lower_mark_eV": -6.0, "upper_mark_eV": -0.6}}, "states_at_the_fermi_level_per_eV_per_atom": 0.46, "mean_states_per_eV_per_atom_in_ranges_from_the_fermi_level": {"−1.5 to 0 eV": 0.74, "−0.3 to 0 eV": 0.46, "0 to 0.3 eV": 0.42, "0 to 1.5 eV": 0.37}, "shares_at_the_fermi_level_percent": {"Pr 5d": 36, "Sn 5p": 32, "Rh 4d": 23, "Sn 5s": 4, "the rest": 5}, "states_at_the_fermi_level_per_eV_per_atom_of_its_element": {"Pr 5d": 0.63, "Rh 4d": 0.49, "Sn 5s": 0.038, "Sn 5p": 0.28}}, "ground_state": {"method": "r²SCAN", "program": "our DFT code", "energy_above_hull_meV_per_atom": 0, "magnetic_order_without_4f_moments": "none"}, "notes_on_the_results": {"notes": ["Within 1.5 eV of the Fermi level the density of states, per eV and atom and averaged over about 0.1 eV, is highest (0.97) at −1.00 eV. Within 1.5 eV of the Fermi level it is lowest (0.23) at +1.05 eV."]}, "run_times": {"this_property": ["Our DFT code, r²SCAN single point with density of states (38 atoms, 72 k-points, 350-point k-mesh for the density of states): 4.9 min on 16 vCPUs (Intel Xeon)."]}}